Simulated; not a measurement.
{"formula": "RbCuPa2S5", "space_group": "I4/mcm", "property": "magnetic ground state among collinear orders", "method": {"name": "r²SCAN", "program": "dft", "known_error": "On compounds of Ce, Yb and the actinides in our tests, it told rightly whether a magnet has a net moment or is an antiferromagnet in 29 of 41, and gave moments to 30 of 43 that have no magnetic order. Its competing phases and elements may have used any of our builds. Put on one zero, their energies agreed within 0.13 meV per atom in nine of ten, but about one magnetic run in fifty ended in another state."}, "notes": ["The moments are spins alone, and a site's is that within a sphere whose radius is about 0.4 of its atom's shortest bond.", "A label such as S1 counts that element's sites, in the structure's order.", "The values with spin–orbit coupling rest on a further run, with no atom moved and the spins started along c. All the others leave it out.", "The polarisation is averaged over about 0.1 eV.", "Few compounds of Pa have been made, so a missing competing phase is likelier than usual.", "A partly filled 5f shell has several states in r²SCAN, and a calculation can end in one that is up to 0.1 eV per atom above the lowest, with another gap and another ranking of the magnetic orders.", "The moments on protactinium are the spins alone, without the orbital moment, which opposes the spin and is usually as large or larger. The real moments on protactinium, and their order, may be quite different, or they may vanish.", "r²SCAN can give a metal moments that are too large, or that the real one lacks, and can choose the wrong order."], "caution": "Some of these results are doubtful; see the notes after them.", "values": {"magnetic_order": "ferromagnetic", "kind_of_order_is_decided_in_this_method": false, "net_moment_μB_per_formula_unit": 1.99, "magnetisation_T": 0.12, "site_moments_μB": {"Pa": 0.81, "S1": -0.03}, "spin_polarisation_at_fermi_level_percent": 88, "with_spin_orbit": {"sizes_of_spin_moments_μB": {"Pa": 0.72}, "net_spin_moment_μB_per_formula_unit": 1.83}, "without_it_on_the_same_k_points": {"sizes_of_spin_moments_μB": {"Pa": 0.81}, "net_spin_moment_μB_per_formula_unit": 1.99}, "list_of_orders": [{"order": "parallel spins", "energy_meV_per_magnetic_atom": 0}, {"order": "spins opposed in none of the Pa–Pa pairs at 3.47 Å, none at 4.08 Å, none at 5.76 Å and all at 7.10 Å", "energy_meV_per_magnetic_atom": 0.8}, {"order": "spins opposed in none of the Pa–Pa pairs at 3.47 Å, half at 4.08 Å, all at 5.76 Å and half at 7.10 Å", "energy_meV_per_magnetic_atom": 19.8}, {"order": "spins opposed in all of the Pa–Pa pairs at 3.47 Å, half at 4.08 Å, all at 5.76 Å and all at 7.10 Å", "energy_meV_per_magnetic_atom": 34}]}, "structure": {"cell": {"a": 7.669, "c": 13.659}, "sites": [["Rb", "4a", 0, 0, 0.25], ["Cu", "4b", 0, 0.5, 0.25], ["Pa", "8h", 0.1599, 0.6599, 0], ["S", "4c", 0, 0, 0], ["S", "16l", 0.1441, 0.6441, 0.3741]], "relaxed_in": "r²SCAN", "starting_structure": "a calculated one from the Alexandria database"}, "ground_state": {"method": "r²SCAN", "program": "dft", "energy_above_hull_meV_per_atom": 46}, "notes_on_the_results": {"notes": ["By their coarse meshes of k-points, the list's energies can be several meV off.", "The magnetic order is undecided, since the lowest states are too close to rank with confidence. One of them has opposed spins and no net moment, and the values are for another. The pairs that S bridges at over 140° are Pa–S–Pa at 5.76 Å (180°).", "This is the lowest state found from 11 collinear starts. The list's distances and energies, per Pa, are from rougher runs with fewer k-points, on the structure relaxed from parallel spins. With the full k-points, and relaxed only where that promised a gain, the best other state lies 0.8 meV per Pa higher. The list leaves out further states, from +35 up.", "It isn't a half-metal: the majority spin has a gap of 0.13 eV, but the bands that touch have opposite spins. r²SCAN puts the filled 5f levels of protactinium too high and the empty ones too low, which can close a gap, and then makes its magnetic order and spin polarisation unreliable.", "The ground state's bands, in r²SCAN, touch or overlap only slightly, and that functional can close a real gap.", "Spin–orbit coupling takes the ground state's density of states at the Fermi level from 0.19 to 0.28 per eV per atom."]}}